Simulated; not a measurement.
{"formula": "MnMoSe4", "space_group": "P-6m2", "property": "phonon spectrum", "method": {"name": "harmonic phonons by finite displacements in r²SCAN+rVV10", "program": "The DFT code for the forces and phonopy 4.13 for the dynamical matrices, with our own scripts for the force constants, their interpolation and the sums", "known_error": "In our tests of r²SCAN on magnetic insulators, mostly with a U, the highest optical frequency at Γ, without any longitudinal shift, was typically 1% from the measured one and at worst 35% (17 crystals), and the entropy, which lacks the spins' part, up to 22% too low (4). Those tests had phonopy's usual interpolation, and not this one, which hasn't been tested against measurement. It's least sure for the softest sound waves, which it can make too stiff or too soft, and so for the displacements, above all in layers, chains or molecules."}, "notes": ["The force constants are from frozen waves at 8 distinct wavevectors, on a superlattice that is at least 6 Å across.", "In its magnetic state the force constants repeat in a cell 2 times the primitive one, in which modes are counted.", "The modes are counted in a larger cell than the crystal's primitive one, and each wave holds several of the crystal's own. So Γ, the zone's boundary and a wave that doubles the cell are here the larger cell's, and no frequency counts as the crystal's value at one of those.", "The sums over the modes are given whether or not the crystal survives to each temperature, and leave out anharmonicity, thermal expansion and the spins' part.", "An instability between the calculated wavevectors could be missed, as could a weak one to a uniform strain.", "The Debye temperature is that of a Debye spectrum with the same mean frequency, and can lie far from the usual one, which rests on the sound waves.", "Wavevectors q are in the reciprocal axes of the conventional cell.", "The remaining notes are on the crystal's structure and ground state.", "Without a U, the gap in r²SCAN+rVV10 of a compound with moments on an open d shell can be several times too narrow.", "r²SCAN+rVV10 can choose the wrong magnetic order, or give one to a crystal that really has none."], "caution": "Some of these results are doubtful; see the notes after them.", "values": {"has_imaginary_modes": false, "highest_frequency_cm-1": 349, "dispersion_in_the_larger_cell_cm-1": {"(ζ, 0, 0)": {"ζ = 0": [0, 0, 0, 22, 23, 45, 100, 103, 107, 121, 131, 142, 144, 147, 161, 166, 166, 166, 180, 181, 199, 202, 215, 244, 261, 268, 268, 274, 280, 281, 281, 285, 286, 288, 323, 347], "ζ = 1/4*": [64, 74, 74, 80, 99, 106, 106, 117, 122, 123, 133, 142, 150, 153, 168, 171, 171, 173, 176, 187, 197, 198, 206, 218, 259, 263, 273, 275, 277, 278, 283, 285, 288, 291, 297, 318], "ζ = 1/2": [92, 92, 102, 102, 107, 107, 123, 123, 132, 132, 145, 145, 162, 162, 165, 165, 180, 180, 185, 185, 200, 200, 215, 215, 257, 257, 273, 273, 276, 276, 285, 285, 286, 286, 288, 288]}, "(ζ, ζ, 0)": {"ζ = 0": [0, 0, 0, 22, 23, 45, 100, 103, 107, 121, 131, 142, 144, 147, 161, 166, 166, 166, 180, 181, 199, 202, 215, 244, 261, 268, 268, 274, 280, 281, 281, 285, 286, 288, 323, 347], "ζ = 1/3*": [74, 83, 84, 95, 95, 107, 116, 127, 132, 137, 139, 144, 160, 161, 166, 171, 172, 174, 179, 191, 197, 200, 201, 212, 258, 258, 264, 276, 277, 278, 279, 282, 284, 287, 290, 309], "ζ = 1/2": [92, 92, 102, 102, 107, 107, 123, 123, 132, 132, 145, 145, 162, 162, 165, 165, 180, 180, 185, 185, 200, 200, 215, 215, 257, 257, 273, 273, 276, 276, 285, 285, 286, 286, 288, 288]}, "(0, 0, ζ)": {"ζ = 0": [0, 0, 0, 22, 23, 45, 100, 103, 107, 121, 131, 142, 144, 147, 161, 166, 166, 166, 180, 181, 199, 202, 215, 244, 261, 268, 268, 274, 280, 281, 281, 285, 286, 288, 323, 347], "ζ = 1/4*": [9, 9, 17, 21, 21, 42, 100, 103, 106, 122, 131, 142, 144, 147, 161, 166, 166, 166, 180, 181, 199, 202, 215, 244, 261, 268, 268, 274, 280, 281, 281, 286, 286, 288, 323, 348], "ζ = 1/2": [15, 16, 16, 17, 30, 33, 100, 103, 106, 122, 130, 142, 144, 148, 161, 166, 166, 167, 180, 181, 199, 202, 215, 244, 261, 268, 268, 274, 280, 281, 281, 286, 286, 288, 323, 349]}}, "density_of_states": {"bin_width_cm-1": 20, "percent_of_modes": [0, 1, 3, 3, 7, 10, 5, 9, 13, 7, 6, 1, 3, 13, 14, 2, 1, 0]}, "mean_frequency_cm-1": 188, "mean_frequency_by_element_cm-1": {"Mn": 227, "Mo": 226, "Se": 169}, "debye_temperature_of_the_mean_frequency_K": 361, "widest_gap_cm-1": 10, "branch_groups": [{"branches": 24, "range_cm-1": [0, 244], "kinetic_energy_percent": {"Se": 84}}, {"branches": 12, "range_cm-1": [254, 349], "kinetic_energy_percent": {"Mn": 37, "Mo": 32, "Se": 31}}], "zero_point_energy_meV_per_atom": 35.0, "vibrational_free_energy_meV_per_atom": {"50 K": 35, "100 K": 31, "200 K": 15, "298 K": -13, "600 K": -139, "1000 K": -365}, "vibrational_entropy_J_per_K_mol_atoms": {"50 K": 2.8, "100 K": 9.6, "200 K": 22.1, "298 K": 31.0, "600 K": 47.7, "1000 K": 60.3}, "isochoric_heat_capacity_J_per_K_mol_atoms": {"50 K": 5.8, "100 K": 14.3, "200 K": 21.1, "298 K": 23.1, "600 K": 24.5, "1000 K": 24.8}, "isochoric_specific_heat_at_298_K_J_per_g_K": 0.297, "mean_on_site_force_constant_N_per_m": {"Mn": 189, "Mo": 332, "Se": 153}, "rms_displacement_along_one_axis_at_298_K_Å": {"Mn": 0.09, "Mo": 0.072, "Se": 0.087}, "rms_displacement_along_one_axis_at_0_K_Å": {"Mn": 0.043, "Mo": 0.033, "Se": 0.04}, "rms_displacement_by_axis_at_298_K_Å": {"Mn": {"c": 0.098, "perpendicular to c": 0.086}, "Mo": {"c": 0.081, "perpendicular to c": 0.067}, "Se": {"c": 0.093, "perpendicular to c": 0.084}}}, "structure": {"cell": {"a": 3.356, "c": 12.739}, "sites": [["Mn", "1a", 0, 0, 0], ["Mo", "1d", "1/3", "2/3", 0.5], ["Se", "2g", 0, 0, 0.3712], ["Se", "2h", "1/3", "2/3", 0.1184]], "relaxed_in": "r²SCAN+rVV10", "starting_structure": "a calculated one from the Open Quantum Materials Database"}, "ground_state": {"method": "r²SCAN+rVV10", "program": "dft", "energy_above_hull_meV_per_atom": 75, "magnetic_order": "antiferromagnetic"}, "notes_on_the_results": {"notes": ["For the interpolation, each force constant is shared among its pair's periodic images, with weights that fall as the seventh power of their distance, and the shares are then adjusted to meet Born and Huang's conditions of rotational invariance and zero stress. That leaves the modes at the superlattice's own wavevectors as they were calculated.", "No Born charges could be had, so the LO–TO splitting is left out near Γ, and the top of each band of modes may be too low. So may the highest frequency, and any gap between the bands may be too wide or not be real.", "At Γ the optical modes are at 22, 23, 45, 100, 103, 107, 121, 131, 142, 144, 147, 161, 166, 166, 166, 180, 181, 199, 202, 215, 244, 261, 268, 268, 274, 280, 281, 281, 285, 286, 288, 323 and 347 cm⁻¹.", "On the zone's boundary, where a wave doubles the cell, the lowest mode at each point is 15 cm⁻¹ at q = (0, 0, 1/2), 59 cm⁻¹ at q = (1/4, 0, 1/2), 59 cm⁻¹ at q = (1/4, 0, 0), 92 cm⁻¹ at q = (1/2, 0, 1/2), 92 cm⁻¹ at q = (1/2, 0, 0), 93 cm⁻¹ at q = (1/4, 1/4, 1/2) and 93 cm⁻¹ at q = (1/4, 1/4, 0). The softest has 62% of its kinetic energy on Se and 38% on Mo, and moves the atoms mostly perpendicular to c.", "The displacements are rough, since they rest on long waves that slide layers, chains or molecules past one another.", "The forces are those of its calculated antiferromagnetic order at 0 K.", "The dispersion's lines are in the reciprocal axes of the conventional cell, and run from Γ up to the wave that doubles the cell in which modes are counted, so each point also has the modes that are folded onto it. A point with * is interpolated, which is least sure for the lowest branches, and can make a real mode imaginary, or an imaginary one real. On a superlattice under 10 Å across, a low mode with * can be off by half or more, as one was in our test of HfVGe. The moments make some equivalent directions unlike. Each line is only one of those, and its indices don't say which. Without the LO–TO splitting, its longitudinal modes may be too low at ζ = 0, and any interpolated point is less sure.", "The remaining notes are on the crystal's structure and ground state.", "A non-collinear magnetic order, of which none was calculated, is likely to be lower.", "In its magnetic order, a distortion strains the crystal by up to 0.2% and shifts atoms by up to 0.04 Å, which is averaged out in the structure that is given."]}, "run_times": {"this_property": ["r²SCAN+rVV10 single point, 87 runs (spin-polarised): from 2.0 min (24 atoms, 120 k-points) to 17 min (48 atoms, 60 k-points) on 16 vCPUs, summing to 11 h.", "PBEsol+U single point, 5 runs (24 atoms, spin-polarised): from 43 s (12 k-points, light settings) to 87 s (24 k-points) on 4 vCPUs (Intel Xeon), summing to 5.2 min.", "PBEsol+U search for the lowest filling of the orbitals (24 atoms, 9 k-points, spin-polarised, light settings): 5.0 min on 16 vCPUs (AMD EPYC).", "PBEsol+U search for the lowest filling of the orbitals (24 atoms, 9 k-points, spin-polarised, light settings): 2.5 min on 4 vCPUs (Intel Xeon).", "PBEsol+U relaxation, 2 runs (24 atoms, spin-polarised): 2.5 min (243 k-points, 5 steps) and 2.7 min (80 k-points, 11 steps) on 16 vCPUs (Intel Xeon).", "PBEsol+U single point with band energies (24 atoms, 243 k-points, bands at 100 k-points, spin-polarised): 5.6 min on 16 vCPUs (Intel Xeon).", "phonopy, phonon spectrum and thermal properties from given force constants (12 atoms): 2 s on 4 vCPUs (AMD EPYC).", "phonopy, phonon spectrum and thermal properties from given force constants (12 atoms): 1 s on 1 vCPU (Intel Xeon).", "phonopy, phonon density of states from given force constants (12 atoms): 1 s on 1 vCPU (Intel Xeon).", "phonopy, phonon dispersion from given force constants (12 atoms): 1 s on 1 vCPU (Intel Xeon).", "Together these used 180 vCPU-hours."]}}